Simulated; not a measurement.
{"formula": "SmBiW2O9", "space_group": "Pnma", "property": "relaxed structure and ground state", "method": {"name": "optB86b-vdW", "program": "VASP 6.6.1", "in_general": "The crystal is relaxed with density functional theory in VASP, a plane-wave PAW code, using optB86b-vdW, a nonlocal van der Waals functional, with spin. DFT starts from a learned potential's guess (PET-MAD or PET-OMat) where that lies near the starting structure, and from the starting structure too where the guess goes far. A few collinear magnetic orders are tried wherever a moment survives, and the relaxation keeps the starting symmetry unless such an order lowers it. All this is at 0 K, for perfectly ordered crystals, without zero-point energy, spin–orbit coupling or a Hubbard U. VASP gives the energies, forces and stresses, and our own optimiser moves the atoms and the cell, with the stress corrected for the finite cutoff.", "caveats": ["Sm's empty 4f level may really lie below the conduction band, and narrow the gap.", "Holding 4f in the core can leave false steps in formation energy against La and Lu, which keep it in the valence. We haven't measured them in optB86b-vdW. A frozen 4f shell overstates the lanthanides' contraction. In our r²SCAN tests against measured cells, insulators' volumes were typically 2% too large with Pr or Nd and 1 to 2% too small with Dy to Tm, against 0.5% too large with Y, La or Lu.", "Spin–orbit coupling, which is left out, may narrow this gap. In our tests on 266 insulators with bismuth, pooled over methods from PBE and r²SCAN to hybrids and G₀W₀, it took 0.45 eV off the gap in the median, and up to 1.7.", "Our PAW files hold the 4f electrons of Sm in the core, as those of a trivalent ion, so its 4f moments and levels are left out unless a method treats that shell by name."]}, "notes": ["Sm is calculated as trivalent, with its 4f electrons held in the core, so their moment and levels are left out."], "values": {"volume_Å3_per_atom": 14.2, "density_g_per_cm3": 7.84, "formation_energy_eV_per_atom": -2.46, "band_gap_eV": 2.89, "least_direct_gap_eV": 3.15, "magnetic_order_without_4f_moments": "none"}, "structure": {"cell": {"a": 32.564, "b": 5.687, "c": 3.987}, "sites": [["Sm", "4c", 0.1669, 0.25, 0.2359], ["Bi", "4c", 0.0275, 0.25, 0.7861], ["W", "4c", 0.2938, 0.25, 0.299], ["W", "4c", 0.422, 0.25, 0.7965], ["O", "4c", 0.2398, 0.25, 0.2277], ["O", "4c", 0.2977, 0.25, 0.7489], ["O", "4c", 0.4279, 0.25, 0.2481], ["O", "8d", 0.0285, 0.5204, 0.2403], ["O", "8d", 0.1115, 0.5028, 0.2378], ["O", "8d", 0.1786, 0.0244, 0.7327]], "relaxed_in": "optB86b-vdW", "starting_structure": "a measured one from the Crystallography Open Database", "before_relaxation": {"space_group": "Pnma", "cell": {"a": 32.38, "b": 5.664, "c": 3.996}, "sites": [["Sm", "4c", 0.1665, 0.25, 0.236], ["Bi", "4c", 0.0275, 0.25, 0.7956], ["W", "4c", 0.294, 0.25, 0.3001], ["W", "4c", 0.4223, 0.25, 0.7982], ["O", "4c", 0.241, 0.25, 0.225], ["O", "4c", 0.2981, 0.25, 0.74], ["O", "4c", 0.4281, 0.25, 0.238], ["O", "8d", 0.028, 0.5203, 0.2371], ["O", "8d", 0.111, 0.5039, 0.24], ["O", "8d", 0.1787, 0.024, 0.733]]}}, "measured": ["Measured at an unlisted temperature: a = 32.380 Å, b = 5.664 Å and c = 3.996 Å (Li et al., Dalton Transactions, 2011; COD 7016237). The relaxed volume is 0.8% larger. In the measured cell, the relaxed fractional coordinates put every atom within 0.05 Å of its measured place."], "notes_on_the_results": {"notes": ["Relaxed SmBiW₂O₉: space group Pnma, 52 atoms in the primitive cell, 14.20 Å³ per atom, 7.84 g/cm³", "Neighbours: Sm has 7 O at 2.30 to 2.41 Å [2 more O at 3.07 Å]. Bi has 6 O (2 at 2.24, 2 at 2.38 and 2 at 2.66 Å) [2 more O at 3.20 Å]. W1 has 5 O (4 at 1.78 to 1.82 and 1 at 2.20 Å) [WO₅ trigonal bipyramid]. W2 has 6 O (3 at 1.80 to 1.81 and 3 at 2.09 to 2.19 Å) [WO₆ octahedron, uneven bonds, angles 77 to 103°]. O1 and O5 have 1 W at 1.78 to 1.80 Å and 1 Sm at 2.30 to 2.37 Å. O2 and O3 have 2 W (1 at 1.80 to 1.81 and 1 at 2.19 to 2.20 Å) (169 to 173° apart). O4 has 1 W at 2.09 Å and 3 Bi (1 at 2.24, 1 at 2.38 and 1 at 2.66 Å). O6 has 1 W at 1.82 Å and 2 Sm at 2.39 and 2.41 Å. The shortest Bi–W distance is 3.45 Å, Sm–W 3.57 Å, Bi–Bi 3.77 Å, Sm–Sm 3.99 Å and W–W 3.99 Å.", "DFT ends in this structure both from the starting structure and from a learned potential's guess.", "Formation energy: −2.460 eV per atom, from rhombohedral Sm (space group R-3m), rhombohedral Bi (space group R-3m), bcc W (space group Im-3m) and O₂ molecules.", "Holding 4f in the core can leave false steps in formation energy against La and Lu, which keep it in the valence. We haven't measured them in optB86b-vdW. A frozen 4f shell overstates the lanthanides' contraction. In our r²SCAN tests against measured cells, insulators' volumes were typically 2% too large with Pr or Nd and 1 to 2% too small with Dy to Tm, against 0.5% too large with Y, La or Lu. Sm's empty 4f level may really lie below the conduction band, and narrow the gap.", "Magnetism: no moments survive from a start with parallel spins. Sm's 4f moment is left out, since its 4f electrons are held in the core.", "Band gap (optB86b-vdW): 2.89 eV, indirect, from a point near k = (0.17, 0.39, 0.47) to Γ. The least direct gap is 3.15 eV, at a point near k = (0, 0, 0.44). Spin–orbit coupling, which is left out, may narrow this gap. In our tests on 266 insulators with bismuth, pooled over methods from PBE and r²SCAN to hybrids and G₀W₀, it took 0.45 eV off the gap in the median, and up to 1.7. Here k is in the reciprocal axes of the conventional cell."]}, "run_times": {"this_calculation": ["The learned potential PET-OMat, first guess at the structure, which DFT may not use (52 atoms): 18 s on 4 vCPUs (AMD EPYC).", "VASP, optB86b-vdW single point, 3 runs (52 atoms): from 14 min (18 k-points, spin-polarised, light settings) to 37 min (36 k-points) on 32 vCPUs (AMD EPYC), summing to 66 min.", "The learned potential PET-OMat, finite-difference Hessian to precondition DFT's relaxation, 2 runs (52 atoms): 22 to 23 s each on 4 vCPUs (AMD EPYC).", "VASP, optB86b-vdW relaxation, 2 runs (52 atoms): 31 min (12 k-points, 5 steps) and 68 min (18 k-points, 6 steps) on 32 vCPUs.", "VASP, optB86b-vdW single point with band energies (52 atoms, 20 k-points, bands at 105 k-points): 54 min on 32 vCPUs (AMD EPYC).", "Together these used 117 vCPU-hours."]}}